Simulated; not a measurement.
{"formula": "K2BeSnCl6", "space_group": "R3", "property": "relaxed structure and formation energy", "method": {"name": "r²SCAN+rVV10", "program": "dft"}, "notes": ["A learned potential took the relaxation's first steps, and DFT finished it. No distortion of lower symmetry was looked for, except any that an order of spins or orbitals brings, so the crystal may be unstable against one.", "The values with spin–orbit coupling rest on a further run, with no atom moved. All the others leave it out.", "The hull is built from a list of measured and predicted phases of these elements, in the same method. Most of those were relaxed by a learned potential and then loosely by DFT, which in a few left the potential's cell as it was.", "A label such as K1 counts that element's sites, in the structure's order.", "The formation energy is relative to bcc K, hcp Be, grey Sn and Cl₂ molecules.", "Our list of phases has no other structure of this formula, so none was compared.", "The gap of a halide in r²SCAN+rVV10 is typically 25 to 35% too narrow, by our tests."], "values": {"formation_energy_eV_per_atom": -1.76, "energy_above_hull_meV_per_atom": 84, "cohesive_energy_eV_per_atom": 3.47, "band_gap_eV": 4.42, "gap_is_direct": false, "least_direct_gap_eV": 4.51, "density_g_per_cm3": 2.25, "volume_Å3_per_atom": 30.84, "magnetic_order": "none", "formation_energy_with_spin_orbit_eV_per_atom": -1.758, "band_gap_with_spin_orbit_eV": 4.36, "least_direct_gap_with_spin_orbit_eV": 4.45, "dimensions_of_bonding": 3, "is_polar": true, "nearest_neighbours_Å": {"Be–Cl": 1.93, "Sn–Cl": 2.52, "K–Cl": 3.09}, "neighbours": {"K1": "6 Cl (3 at 3.09 and 3 at 3.22 Å) [KCl₆ octahedron, angles 81 to 99°]", "K2": "6 Cl (3 at 3.09 and 3 at 3.13 Å) [KCl₆ octahedron, angles 84 to 95°]", "Be": "3 Cl at 1.93 Å [BeCl₃ trigonal plane]", "Sn": "3 Cl at 2.52 Å [SnCl₃ trigonal pyramid]", "Cl1": "1 Sn at 2.52 Å and 2 K at 3.09 Å", "Cl2": "1 Be at 1.93 Å and 2 K at 3.13 and 3.22 Å"}, "lowest_mixture_of_other_formulas": [{"formula": "K2BeCl4", "space_group": "Pnma", "share_of_atoms": 0.7, "formation_energy_eV_per_atom": -2.112, "structure_is_from": "the Materials Project"}, {"formula": "SnCl2", "space_group": "Pnma", "share_of_atoms": 0.3, "formation_energy_eV_per_atom": -1.218, "structure_is_from": "the Materials Project"}], "energy_above_that_mixture_meV_per_atom": 84}, "structure": {"cell": {"a": 7.195, "c": 20.635}, "sites": [["K", "3a", 0, 0, 0], ["K", "3a", 0, 0, 0.5001], ["Be", "3a", 0, 0, 0.2481], ["Sn", "3a", 0, 0, 0.8032], ["Cl", "9b", 0.0541, 0.6995, 0.4049], ["Cl", "9b", 0.065, 0.3999, 0.9131]], "relaxed_in": "r²SCAN+rVV10", "before_relaxation": {"source": "a calculated one from the Alexandria database", "space_group": "R3", "cell": {"a": 7.284, "c": 22.53}, "sites": [["K", "3a", 0, 0, 0], ["K", "3a", 0, 0, 0.4963], ["Be", "3a", 0, 0, 0.2406], ["Sn", "3a", 0, 0, 0.7962], ["Cl", "9b", 0.0528, 0.7011, 0.4041], ["Cl", "9b", 0.075, 0.3949, 0.9063]]}}, "notes_on_the_results": {"notes": ["No moments survive from a start with parallel spins.", "The band gap is indirect, from a point near k = (0.14, 0.14, 1.5) to the zone-boundary point k = (0.5, 0, 0.5). The least direct gap lies at the zone-boundary point k = (0.5, 0, 0.5). Here k is in the reciprocal axes of the conventional cell."], "on_the_method": {"known_error": "On compounds with a large volume per atom in our tests, it missed measured formation enthalpies by 0.06 eV per atom and volumes by 1.7% on average. Its competing phases and elements may have used any of our builds. Put on one zero, their energies agreed within 0.13 meV per atom in nine of ten, but about one magnetic run in fifty ended in another state."}}, "run_times": {"relaxation_and_ground_state": ["The learned potential PET-MAD, first guess at the structure, which DFT may not use (10 atoms): 16 s on 4 vCPUs (AMD EPYC).", "r²SCAN+rVV10 single point, 3 runs (10 atoms): from 9 s (25 k-points) to 23 s (162 k-points) on 4 vCPUs (Intel Xeon), summing to 49 s.", "r²SCAN+rVV10 relaxation (10 atoms, 32 k-points, 7 steps): 27 s on 4 vCPUs (Intel Xeon).", "r²SCAN+rVV10 single point with band energies, 2 runs (10 atoms, 50 k-points): 9 s (bands at 52 k-points) and 10 s (bands at 42 k-points) on 16 vCPUs (Intel Xeon).", "r²SCAN+rVV10+SOC single point with band energies (10 atoms, 25 k-points, bands at 10 k-points): 8 s on 16 vCPUs (Intel Xeon).", "Together these used 13 vCPU-minutes."]}}